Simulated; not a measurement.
{"formula": "La6CoRh2Au", "space_group": "R3", "property": "Bader charges", "method": {"name": "r²SCAN, with Bader's analysis of the density", "program": "our DFT code", "known_error": "In our tests on over 100 crystals, our DFT code's and VASP's mean charges of an element differed by 0.01 e in the median, and by about 0.3 e at most, in perchlorates, where our DFT code's match a calculation with all the electrons."}, "notes": ["Sites are numbered by element in the order of the structure's list, and are given only where an element's atoms differ by 0.05 e or more.", "A Bader charge is not an oxidation state: in a salt it's usually smaller, and in an alloy it also counts how the atoms share the space.", "Our own script averages the atoms' charges, and gives any maximum of the density on a bond between two like atoms of a non-metal or metalloid to those atoms.", "Electrons between the atoms, as in an electride, count as an atom's unless the density has a maximum there.", "The values leave out spin–orbit coupling.", "The remaining notes are on the crystal's structure and ground state.", "r²SCAN puts the magnetic metals Cr, Fe and Co too low in energy beside many of their compounds, so one that has been made can seem unstable, most of all where that element is among its competing phases."], "structure": {"cell": {"a": 7.183, "c": 19.945}, "sites": [["La", "9b", 0.0022, 0.6518, 0], ["La", "9b", 0.0065, 0.364, 0.1743], ["Co", "3a", 0, 0, 0.5944], ["Rh", "3a", 0, 0, 0.2427], ["Rh", "3a", 0, 0, 0.7499], ["Au", "3a", 0, 0, 0.0925]], "relaxed_in": "r²SCAN", "starting_structure": "a calculated one from the Alexandria database"}, "values": {"mean_charges_e": {"La": 1.07, "Co": -1.54, "Rh": -1.71, "Au": -1.48}, "charges_of_unlike_sites_e": {"Rh1": -1.68, "Rh2": -1.74}, "mean_basin_volumes_Å3": {"La": 29.2, "Co": 25.4, "Rh": 31.2, "Au": 34.3}}, "ground_state": {"method": "r²SCAN", "program": "our DFT code", "energy_above_hull_meV_per_atom": 102, "magnetic_order": "none"}, "run_times": {"this_property": ["Our DFT code, r²SCAN single point with Bader charges (10 atoms, 7×7×7 k-mesh): 30 s on 16 vCPUs (AMD EPYC)."]}}